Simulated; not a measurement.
{"pair": "Cd–Te", "atomic_numbers": [48, 52], "series": ["Short-range repulsion between Cd and another atom", "Short-range repulsion between Te and another atom"], "about": "The energy of two neutral atoms as they're pushed together, over that of the separate atoms in the same method. It sets how an ion scatters and slows in plasma etching, sputtering and implantation. Each value is that of the lowest electronic state found with the nuclei at rest. A real collision can be too fast to stay in that state, and can eject electrons, and in a solid the neighbours change the last few eV.", "method": "All-electron calculations in PySCF, spin-unrestricted, with scalar relativity (spin-free X2C), Gaussian nuclei, density fitting and no spin–orbit coupling. The basis is Dyall's uncontracted all-electron triple-zeta one, to which we added even-tempered diffuse functions, and d and f functions in its gaps. It has no counterpoise correction. Of the functionals, r²SCAN is the main one, and only ωB97M-V has a term for dispersion.", "search": "At each distance r²SCAN searched the spins and the numbers of filled σ, π, δ and φ orbitals, in the like double-zeta basis, with real orbitals and the symmetry C2v. It moved one electron at a time, tried the neighbouring distances' configurations and orbitals, and tried opposite spins on the two atoms. The other methods ranked up to twelve of its configurations within 2 eV of its lowest, in that basis. Its own lowest few and each of theirs were then run in the triple-zeta basis, where each method gives its lowest. They all start from r²SCAN's orbitals, so they can miss a state that it puts higher or lacks, as where Hartree–Fock would part the two spins further, or slide into another of the same symmetry. No solution's stability was tested, so one may be a saddle point, and too high. For each free atom, up to eight within 2 eV were run in every method. A d-block atom was also run from every high-spin filling of its s and d orbitals, and of their hybrids. Under about 100 eV, Hartree–Fock then made a like search of its own for the pair, and gives the lower of its two results. MP2 and CCSD(T) weren't run on that search's states.", "correlated_methods": "CCSD(T) is unrestricted MP2 in the triple-zeta basis, plus the difference between CCSD(T) and MP2 in the double-zeta one, without its highest empty orbitals. For the pair it's the lowest over the configurations that are lowest in r²SCAN, ωB97M-V or MP2. A run with an amplitude over 0.6 has broken down, and isn't counted, for the pair or for an atom. CCSD(T) also needs the same Hartree–Fock determinant in both bases. So under 100 eV it isn't given where a jump in the difference between their MP2 correlation energies suggests otherwise, as at about 0.2% of points. MP2 and CCSD(T) correlate the outer 34 of the 100 electrons, and are given only at distances where a gap still lies between those and the rest. In MP2 tests of four heavy pairs that freeze shallow shells, that raised the repulsion by up to 4% at 20 to 110 eV, and by up to 16% at a few eV.", "formulas": "ZBL, Kr–C and Molière aren't calculations of this pair. They're the general screened Coulomb formulas that simulators of sputtering and implantation use, with the last two on Firsov's screening length, as in SDTrimSP's manual (Mutzke et al., report IPP 2019-02).", "numerical_checks": "A sample of 89 pairs was searched again, about twice as widely. Atoms with open d shells are the hardest to search, and there is one such atom in 39 of those pairs, and two in 14. Of the sample's 1845 distances, the second search was over 0.05 eV lower at 5 (at worst by 0.08 eV, for Mg–La at 2.2 Å, or 4% of its energy of 2.11 eV), and the first at 4 (at worst by 0.12 eV, for Br–Zr at 2 Å, or 7.1% of its energy of -1.67 eV). At 24 test geometries of 12 pairs, a much finer grid, exact integrals on the same density, and dropping fewer nearly dependent functions each moved r²SCAN's repulsion by at most 0.004 eV, and at most 0.7%.", "lab_check": "This sort of pair hasn't been checked against measurements, which we have only for pairs of noble gases. Pairs of noble gases missed our check against 26 curves of 14 pairs, which were fitted to the scattering of fast beams between 1954 and 1974, and mostly come from one review (Leonas, Sov. Phys. Usp. 15, 266 (1973)). At the middles of those curves, from 0.4 to 78 eV, r²SCAN's closest approach is off by a mean 5.4% (the mark was 5%, the signed mean is +3.7% and the worst 13%), CCSD(T)'s by 5.4% and the ZBL formula's by 9.7%. In its changes between pairs, of a mean 0.61 Å, r²SCAN is off by 21% (the mark was a third), with the right sign in 219 of the 222 over 0.1 Å.", "doubts": ["Some of these results are doubtful; see the notes after them."], "free_atoms_in_r²SCAN": {"Cd": {"spin": 0, "highest_filled_level_eV": -5.84}, "Te": {"spin": 2, "highest_filled_level_eV": -5.5}}, "energies_eV": [{"distance_Å": 0.35, "r²SCAN": 9257.5, "LDA": 9230.8, "PBE0": 9251.3, "ωB97M-V": 9256.9, "Hartree–Fock": 9272.5, "ZBL": 9572.4, "Kr–C": 8843.1, "Molière": 9991.9}, {"distance_Å": 0.4, "r²SCAN": 6438.1, "LDA": 6416.5, "PBE0": 6434.0, "ωB97M-V": 6438.6, "Hartree–Fock": 6452.8, "ZBL": 6601.4, "Kr–C": 6056.9, "Molière": 7157.1}, {"distance_Å": 0.45, "r²SCAN": 4677.4, "LDA": 4658.8, "PBE0": 4674.7, "ωB97M-V": 4678.7, "Hartree–Fock": 4693.9, "ZBL": 4681.1, "Kr–C": 4259.8, "Molière": 5236.5}, {"distance_Å": 0.5, "r²SCAN": 3479.4, "LDA": 3462.5, "PBE0": 3477.4, "ωB97M-V": 3481.3, "Hartree–Fock": 3498.0, "ZBL": 3395.2, "Kr–C": 3062.3, "Molière": 3891.6}, {"distance_Å": 0.6, "r²SCAN": 1977.2, "LDA": 1963.1, "PBE0": 1975.5, "ωB97M-V": 1978.9, "Hartree–Fock": 1994.7, "ZBL": 1882.3, "Kr–C": 1667.6, "Molière": 2221.6}, {"distance_Å": 0.7, "r²SCAN": 1148.3, "LDA": 1138.3, "PBE0": 1147.7, "ωB97M-V": 1150.4, "Hartree–Fock": 1161.7, "MP2": 1150.3, "CCSD(T)": 1153.6, "ZBL": 1100.0, "Kr–C": 957.6, "Molière": 1307.9}, {"distance_Å": 0.8, "r²SCAN": 705.4, "LDA": 697.8, "PBE0": 705.2, "ωB97M-V": 707.4, "Hartree–Fock": 716.0, "MP2": 707.5, "CCSD(T)": 709.6, "ZBL": 668.6, "Kr–C": 571.5, "Molière": 786.7}, {"distance_Å": 0.9, "r²SCAN": 450.9, "LDA": 444.7, "PBE0": 450.9, "ωB97M-V": 452.8, "Hartree–Fock": 459.9, "MP2": 452.3, "CCSD(T)": 454.3, "ZBL": 419.1, "Kr–C": 350.7, "Molière": 480.8}, {"distance_Å": 1.0, "r²SCAN": 286.7, "LDA": 281.7, "PBE0": 286.6, "ωB97M-V": 288.0, "Hartree–Fock": 294.4, "MP2": 286.5, "CCSD(T)": 288.7, "ZBL": 269.7, "Kr–C": 219.7, "Molière": 297.6}, {"distance_Å": 1.1, "r²SCAN": 181.8, "LDA": 178.0, "PBE0": 181.7, "ωB97M-V": 182.7, "Hartree–Fock": 187.2, "MP2": 181.3, "CCSD(T)": 182.9, "ZBL": 177.5, "Kr–C": 139.8, "Molière": 186.0}, {"distance_Å": 1.2, "r²SCAN": 115.9, "LDA": 112.9, "PBE0": 115.9, "ωB97M-V": 116.6, "Hartree–Fock": 119.9, "MP2": 115.1, "CCSD(T)": 116.4, "ZBL": 119.2, "Kr–C": 89.99, "Molière": 117.3}, {"distance_Å": 1.3, "r²SCAN": 74.46, "LDA": 72.04, "PBE0": 74.56, "ωB97M-V": 75.07, "Hartree–Fock": 77.78, "MP2": 73.62, "CCSD(T)": 74.75, "ZBL": 81.52, "Kr–C": 58.47, "Molière": 74.44}, {"distance_Å": 1.4, "r²SCAN": 48.2, "LDA": 46.16, "PBE0": 48.34, "ωB97M-V": 48.74, "Hartree–Fock": 51.1, "MP2": 47.35, "CCSD(T)": 48.38, "ZBL": 56.7, "Kr–C": 38.28, "Molière": 47.53}, {"distance_Å": 1.5, "r²SCAN": 31.27, "LDA": 29.5, "PBE0": 31.43, "ωB97M-V": 31.75, "Hartree–Fock": 33.92, "MP2": 30.48, "CCSD(T)": 31.41, "ZBL": 40.04, "Kr–C": 25.21, "Molière": 30.51}, {"distance_Å": 1.6, "r²SCAN": 20.19, "LDA": 18.63, "PBE0": 20.35, "ωB97M-V": 20.61, "Hartree–Fock": 22.65, "MP2": 19.48, "CCSD(T)": 20.32, "ZBL": 28.67, "Kr–C": 16.69, "Molière": 19.67}, {"distance_Å": 1.8, "r²SCAN": 7.92, "LDA": 6.67, "PBE0": 8.06, "ωB97M-V": 8.249, "Hartree–Fock": 10.06, "MP2": 7.437, "CCSD(T)": 8.087, "ZBL": 15.24, "Kr–C": 7.402, "Molière": 8.268}, {"distance_Å": 2.0, "r²SCAN": 2.449, "LDA": 1.437, "PBE0": 2.557, "ωB97M-V": 2.706, "Hartree–Fock": 4.284, "MP2": 2.185, "CCSD(T)": 2.652, "ZBL": 8.419, "Kr–C": 3.327, "Molière": 3.519}, {"distance_Å": 2.2, "r²SCAN": 0.133, "LDA": -0.699, "PBE0": 0.212, "ωB97M-V": 0.345, "Hartree–Fock": 1.716, "MP2": 0.04, "CCSD(T)": 0.357, "ZBL": 4.793, "Kr–C": 1.511, "Molière": 1.513}, {"distance_Å": 2.4, "r²SCAN": -0.664, "LDA": -1.372, "PBE0": -0.61, "ωB97M-V": -0.48, "Hartree–Fock": 0.397, "MP2": -0.644, "CCSD(T)": -0.438, "ZBL": 2.791, "Kr–C": 0.692, "Molière": 0.656}, {"distance_Å": 2.6, "r²SCAN": -0.74, "LDA": -1.369, "PBE0": -0.712, "ωB97M-V": -0.583, "Hartree–Fock": -0.181, "MP2": -0.653, "CCSD(T)": -0.531, "ZBL": 1.653, "Kr–C": 0.319, "Molière": 0.286}], "closest_approach": {"about": "The turning point of a head-on collision with that energy in the centre-of-mass frame, by interpolating each method's energies.", "values": [{"energy_eV": 1, "distance_Å": {"r²SCAN": 2.1, "LDA": 2.029, "PBE0": 2.108, "ωB97M-V": 2.121, "Hartree–Fock": 2.29, "MP2": 2.084, "CCSD(T)": 2.121, "ZBL": 2.797, "Kr–C": 2.305, "Molière": 2.299}, "formulas'_errors_in_%_of_r²SCAN's_distance": {"ZBL": 33.2, "Kr–C": 9.8, "Molière": 9.5}, "of_the_methods_but_Hartree–Fock": {"spread_in_%_of_r²SCAN's_distance": 4.4, "against_ZBL": "all stop the atoms closer together"}}, {"energy_eV": 3, "distance_Å": {"r²SCAN": 1.97, "LDA": 1.92, "PBE0": 1.976, "ωB97M-V": 1.984, "Hartree–Fock": 2.083, "MP2": 1.955, "CCSD(T)": 1.981, "ZBL": 2.373, "Kr–C": 2.026, "Molière": 2.038}, "formulas'_errors_in_%_of_r²SCAN's_distance": {"ZBL": 20.4, "Kr–C": 2.8, "Molière": 3.4}, "of_the_methods_but_Hartree–Fock": {"spread_in_%_of_r²SCAN's_distance": 3.3, "against_ZBL": "all stop the atoms closer together"}}, {"energy_eV": 10, "distance_Å": {"r²SCAN": 1.753, "LDA": 1.726, "PBE0": 1.756, "ωB97M-V": 1.76, "Hartree–Fock": 1.801, "MP2": 1.741, "CCSD(T)": 1.756, "ZBL": 1.941, "Kr–C": 1.726, "Molière": 1.756}, "formulas'_errors_in_%_of_r²SCAN's_distance": {"ZBL": 10.7, "Kr–C": -1.5, "Molière": 0.2}, "of_the_methods_but_Hartree–Fock": {"spread_in_%_of_r²SCAN's_distance": 2.0, "against_ZBL": "all stop the atoms closer together"}}, {"energy_eV": 30, "distance_Å": {"r²SCAN": 1.51, "LDA": 1.496, "PBE0": 1.511, "ωB97M-V": 1.513, "Hartree–Fock": 1.53, "MP2": 1.504, "CCSD(T)": 1.511, "ZBL": 1.586, "Kr–C": 1.458, "Molière": 1.504}, "formulas'_errors_in_%_of_r²SCAN's_distance": {"ZBL": 5.1, "Kr–C": -3.4, "Molière": -0.4}, "of_the_methods_but_Hartree–Fock": {"spread_in_%_of_r²SCAN's_distance": 1.1, "against_ZBL": "all stop the atoms closer together"}}, {"energy_eV": 100, "distance_Å": {"r²SCAN": 1.233, "LDA": 1.227, "PBE0": 1.233, "ωB97M-V": 1.235, "Hartree–Fock": 1.242, "MP2": 1.231, "CCSD(T)": 1.234, "ZBL": 1.246, "Kr–C": 1.176, "Molière": 1.235}, "formulas'_errors_in_%_of_r²SCAN's_distance": {"ZBL": 1.0, "Kr–C": -4.6, "Molière": 0.1}, "of_the_methods_but_Hartree–Fock": {"spread_in_%_of_r²SCAN's_distance": 0.6, "against_ZBL": "all stop the atoms closer together"}}, {"energy_eV": 300, "distance_Å": {"r²SCAN": 0.99, "LDA": 0.986, "PBE0": 0.99, "ωB97M-V": 0.991, "Hartree–Fock": 0.996, "MP2": 0.99, "CCSD(T)": 0.992, "ZBL": 0.975, "Kr–C": 0.933, "Molière": 0.998}, "formulas'_errors_in_%_of_r²SCAN's_distance": {"ZBL": -1.5, "Kr–C": -5.8, "Molière": 0.8}, "of_the_methods_but_Hartree–Fock": {"spread_in_%_of_r²SCAN's_distance": 0.5, "against_ZBL": "all stop the atoms farther apart"}}, {"energy_eV": 1000, "distance_Å": {"r²SCAN": 0.727, "LDA": 0.726, "PBE0": 0.727, "ωB97M-V": 0.728, "Hartree–Fock": 0.73, "MP2": 0.728, "CCSD(T)": 0.728, "ZBL": 0.719, "Kr–C": 0.692, "Molière": 0.752}, "formulas'_errors_in_%_of_r²SCAN's_distance": {"ZBL": -1.2, "Kr–C": -4.9, "Molière": 3.4}, "of_the_methods_but_Hartree–Fock": {"spread_in_%_of_r²SCAN's_distance": 0.4, "against_ZBL": "all stop the atoms farther apart"}}, {"energy_eV": 3000, "distance_Å": {"r²SCAN": 0.526, "LDA": 0.525, "PBE0": 0.525, "ωB97M-V": 0.526, "Hartree–Fock": 0.527, "ZBL": 0.52, "Kr–C": 0.503, "Molière": 0.546}, "formulas'_errors_in_%_of_r²SCAN's_distance": {"ZBL": -1.0, "Kr–C": -4.3, "Molière": 3.8}, "of_the_methods_but_Hartree–Fock": {"spread_in_%_of_r²SCAN's_distance": 0.2, "against_ZBL": "all stop the atoms farther apart"}}]}, "momentum_transfer_cross_section": {"about": "The classical scattering integral of 1 − cos θ over the impact area, at that energy in the centre-of-mass frame, by our own quadrature. A calculated curve counts only where it's positive, so the pair's attraction is left out. The nuclear stopping is the energy that the moving atom loses to one at rest, integrated over the impact area, and so is that area times half its loss in a head-on collision. It's for the elements' mean masses, and leaves out electronic stopping.", "values": [{"energy_eV": 100, "area_Å²": {"r²SCAN": 5.43, "LDA": 5.37, "PBE0": 5.43, "ωB97M-V": 5.44, "Hartree–Fock": 5.5, "MP2": 5.4, "CCSD(T)": 5.43, "ZBL": 5.62, "Kr–C": 4.95, "Molière": 5.38}, "formulas'_errors_in_%_of_r²SCAN's_area": {"ZBL": 3.6, "Kr–C": -8.9, "Molière": -0.8}, "nuclear_stopping": {"Cd on Te": {"energy_in_the_laboratory_eV": 188, "eV_Å²": {"r²SCAN": 508.0, "ZBL": 527.0}}, "Te on Cd": {"energy_in_the_laboratory_eV": 214, "eV_Å²": {"r²SCAN": 577.0, "ZBL": 598.0}}}}, {"energy_eV": 300, "area_Å²": {"r²SCAN": 3.58, "LDA": 3.56, "PBE0": 3.58, "ωB97M-V": 3.59, "Hartree–Fock": 3.62, "MP2": 3.58, "CCSD(T)": 3.59, "ZBL": 3.52, "Kr–C": 3.2, "Molière": 3.61}, "formulas'_errors_in_%_of_r²SCAN's_area": {"ZBL": -1.9, "Kr–C": -10.7, "Molière": 0.8}, "nuclear_stopping": {"Cd on Te": {"energy_in_the_laboratory_eV": 564, "eV_Å²": {"r²SCAN": 1010.0, "ZBL": 988.0}}, "Te on Cd": {"energy_in_the_laboratory_eV": 641, "eV_Å²": {"r²SCAN": 1140.0, "ZBL": 1120.0}}}}, {"energy_eV": 1000, "area_Å²": {"r²SCAN": 2.04, "LDA": 2.03, "PBE0": 2.04, "ωB97M-V": 2.05, "Hartree–Fock": 2.06, "MP2": 2.05, "CCSD(T)": 2.05, "ZBL": 1.97, "Kr–C": 1.82, "Molière": 2.14}, "formulas'_errors_in_%_of_r²SCAN's_area": {"ZBL": -3.5, "Kr–C": -10.7, "Molière": 4.6}, "nuclear_stopping": {"Cd on Te": {"energy_in_the_laboratory_eV": 1881, "eV_Å²": {"r²SCAN": 1910.0, "ZBL": 1850.0}}, "Te on Cd": {"energy_in_the_laboratory_eV": 2135, "eV_Å²": {"r²SCAN": 2170.0, "ZBL": 2100.0}}}}, {"energy_eV": 3000, "area_Å²": {"r²SCAN": 1.11, "LDA": 1.1, "PBE0": 1.1, "ωB97M-V": 1.11, "Hartree–Fock": 1.11, "ZBL": 1.07, "Kr–C": 1.0, "Molière": 1.19}, "formulas'_errors_in_%_of_r²SCAN's_area": {"ZBL": -2.9, "Kr–C": -9.4, "Molière": 7.5}, "nuclear_stopping": {"Cd on Te": {"energy_in_the_laboratory_eV": 5643, "eV_Å²": {"r²SCAN": 3110.0, "ZBL": 3020.0}}, "Te on Cd": {"energy_in_the_laboratory_eV": 6405, "eV_Å²": {"r²SCAN": 3530.0, "ZBL": 3420.0}}}}]}, "electronic_states": {"about": "In r²SCAN. The screening is the energy as a share of the bare nuclei's repulsion. The spin is the excess of electrons with one spin over those with the other, or 2S. Where S² is well over S(S + 1), the determinant mixes several spin states, and its spin needn't be the true ground state's. Other methods' spins are given where their lowest configuration's differs. A dipole is positive if the second atom's end is. The next configuration's energy is over the lowest's, and is given only where one that was run lies within 1 eV. It has to differ in its numbers of σ, π, δ or φ electrons, or of doubly filled orbitals.", "values": [{"distance_Å": 0.35, "screening": 0.0902, "electrons": "36 σ, 40 π, 20 δ, 4 φ", "spin": 0, "S²": 0.0, "highest_filled_level_eV": -5.52, "dipole_D": -2.07, "next_configuration_eV": 0.33, "starts_tried": 6}, {"distance_Å": 0.4, "screening": 0.0717, "electrons": "36 σ, 40 π, 20 δ, 4 φ", "spin": 0, "S²": 0.0, "highest_filled_level_eV": -5.58, "dipole_D": -2.36, "spin_in_other_methods": {"Hartree–Fock": 2}, "next_configuration_eV": 0.26, "starts_tried": 8}, {"distance_Å": 0.45, "screening": 0.0586, "electrons": "36 σ, 40 π, 20 δ, 4 φ", "spin": 0, "S²": 0.0, "highest_filled_level_eV": -5.66, "dipole_D": -2.68, "spin_in_other_methods": {"Hartree–Fock": 2}, "next_configuration_eV": 0.69, "starts_tried": 10}, {"distance_Å": 0.5, "screening": 0.0484, "electrons": "37 σ, 40 π, 20 δ, 3 φ", "spin": 2, "S²": 2.0, "highest_filled_level_eV": -5.38, "dipole_D": -0.7, "starts_tried": 22}, {"distance_Å": 0.6, "screening": 0.033, "electrons": "38 σ, 41 π, 20 δ, 1 φ", "spin": 2, "S²": 2.0, "highest_filled_level_eV": -4.0, "dipole_D": -0.69, "spin_in_other_methods": {"Hartree–Fock": 4}, "next_configuration_eV": 0.93, "starts_tried": 26}, {"distance_Å": 0.7, "screening": 0.0224, "electrons": "38 σ, 45 π, 17 δ", "spin": 2, "S²": 2.01, "highest_filled_level_eV": -3.01, "dipole_D": 0.55, "next_configuration_eV": 0.25, "starts_tried": 24}, {"distance_Å": 0.8, "screening": 0.0157, "electrons": "39 σ, 45 π, 16 δ", "spin": 2, "S²": 2.01, "highest_filled_level_eV": -2.2, "dipole_D": 0.76, "next_configuration_eV": 0.4, "starts_tried": 19}, {"distance_Å": 0.9, "screening": 0.0113, "electrons": "40 σ, 44 π, 16 δ", "spin": 0, "S²": 0.57, "highest_filled_level_eV": -2.08, "dipole_D": 0.03, "spin_in_other_methods": {"Hartree–Fock": 2, "MP2": 2}, "next_configuration_eV": 0.31, "starts_tried": 14}, {"distance_Å": 1.0, "screening": 0.00798, "electrons": "40 σ, 44 π, 16 δ", "spin": 0, "S²": 0.0, "highest_filled_level_eV": -4.68, "dipole_D": 1.07, "starts_tried": 7}, {"distance_Å": 1.1, "screening": 0.00556, "electrons": "40 σ, 44 π, 16 δ", "spin": 0, "S²": 0.0, "highest_filled_level_eV": -6.17, "dipole_D": 0.53, "starts_tried": 5}, {"distance_Å": 1.2, "screening": 0.00387, "electrons": "40 σ, 44 π, 16 δ", "spin": 0, "S²": 0.0, "highest_filled_level_eV": -6.76, "dipole_D": -0.2, "starts_tried": 5}, {"distance_Å": 1.3, "screening": 0.00269, "electrons": "40 σ, 44 π, 16 δ", "spin": 0, "S²": 0.0, "highest_filled_level_eV": -6.75, "dipole_D": -0.86, "starts_tried": 5}, {"distance_Å": 1.4, "screening": 0.00188, "electrons": "40 σ, 44 π, 16 δ", "spin": 0, "S²": 0.0, "highest_filled_level_eV": -6.49, "dipole_D": -1.42, "starts_tried": 5}, {"distance_Å": 1.5, "screening": 0.00131, "electrons": "40 σ, 44 π, 16 δ", "spin": 0, "S²": 0.0, "highest_filled_level_eV": -6.29, "dipole_D": -1.9, "starts_tried": 6}, {"distance_Å": 1.6, "screening": 0.000899, "electrons": "40 σ, 44 π, 16 δ", "spin": 0, "S²": 0.0, "highest_filled_level_eV": -6.13, "dipole_D": -2.32, "starts_tried": 7}, {"distance_Å": 1.8, "screening": 0.000397, "electrons": "40 σ, 44 π, 16 δ", "spin": 0, "S²": 0.0, "highest_filled_level_eV": -5.86, "dipole_D": -3.09, "starts_tried": 7}, {"distance_Å": 2.0, "screening": 0.000136, "electrons": "40 σ, 44 π, 16 δ", "spin": 0, "S²": 0.0, "highest_filled_level_eV": -5.62, "dipole_D": -3.77, "starts_tried": 8}, {"distance_Å": 2.2, "screening": 8.15e-06, "electrons": "40 σ, 44 π, 16 δ", "spin": 0, "S²": 0.0, "highest_filled_level_eV": -5.4, "dipole_D": -4.36, "next_configuration_eV": 0.85, "starts_tried": 8}, {"distance_Å": 2.4, "screening": -4.43e-05, "electrons": "40 σ, 44 π, 16 δ", "spin": 0, "S²": 0.0, "highest_filled_level_eV": -5.22, "dipole_D": -4.83, "spin_in_other_methods": {"Hartree–Fock": 2}, "next_configuration_eV": 0.4, "starts_tried": 8}, {"distance_Å": 2.6, "screening": -5.35e-05, "electrons": "40 σ, 44 π, 16 δ", "spin": 0, "S²": 0.0, "highest_filled_level_eV": -5.07, "dipole_D": -5.18, "spin_in_other_methods": {"Hartree–Fock": 2}, "next_configuration_eV": 0.02, "starts_tried": 14}]}, "convergence_with_the_basis": [{"distance_Å": 0.5, "r²SCAN_eV": {"double_zeta": 3516.8, "triple_zeta": 3479.4, "quadruple_zeta": 3455.3}, "triple_over_quadruple_in_%": 0.7}, {"distance_Å": 1.0, "r²SCAN_eV": {"double_zeta": 290.9, "triple_zeta": 286.7, "quadruple_zeta": 285.8}, "triple_over_quadruple_in_%": 0.3}, {"distance_Å": 1.5, "r²SCAN_eV": {"double_zeta": 31.84, "triple_zeta": 31.27, "quadruple_zeta": 31.12}, "triple_over_quadruple_in_%": 0.5}, {"distance_Å": 2.0, "r²SCAN_eV": {"double_zeta": 2.561, "triple_zeta": 2.449, "quadruple_zeta": 2.42}, "triple_over_quadruple_in_%": 1.2}], "against_VASP": {"about": "How close VASP's PAW files can come. These are other runs than those above: r²SCAN without spin and with Fermi smearing of 0.3 eV, for the pair and its atoms, so that both codes treat spin and occupations alike. The values are free energies. VASP had its PBE-made files, a cubic box of 11 Å and the stated cutoff. Its error is against PySCF with all electrons, and includes those of its frozen cores, its overlapping spheres, its cutoff and its box, and that of PySCF's basis. The box's reached 3.5% in tests with Cs, at 3 eV. VASP's error is given as a percentage only where the all-electron repulsion is over 3 eV. A null is a run that didn't converge or finish, as VASP's may not where its spheres overlap far.", "values": [{"distance_Å": 1.1, "all_electrons_eV": 181.8, "VASP_eV": {"Cd and Te at 400 eV": 70.82, "Cd_sv_GW and Te_sv_GW at 900 eV": 179.0}, "error_in_%": {"Cd and Te at 400 eV": -61.0, "Cd_sv_GW and Te_sv_GW at 900 eV": -1.5}}, {"distance_Å": 1.2, "all_electrons_eV": 115.8, "VASP_eV": {"Cd and Te at 400 eV": 55.61, "Cd_sv_GW and Te_sv_GW at 900 eV": 116.6}, "error_in_%": {"Cd and Te at 400 eV": -52.0, "Cd_sv_GW and Te_sv_GW at 900 eV": 0.7}}, {"distance_Å": 1.3, "all_electrons_eV": 74.45, "VASP_eV": {"Cd and Te at 400 eV": 43.8, "Cd_sv_GW and Te_sv_GW at 900 eV": 76.42}, "error_in_%": {"Cd and Te at 400 eV": -41.2, "Cd_sv_GW and Te_sv_GW at 900 eV": 2.7}}, {"distance_Å": 1.4, "all_electrons_eV": 48.18, "VASP_eV": {"Cd and Te at 400 eV": 33.78, "Cd_sv_GW and Te_sv_GW at 900 eV": 49.56}, "error_in_%": {"Cd and Te at 400 eV": -29.9, "Cd_sv_GW and Te_sv_GW at 900 eV": 2.9}}, {"distance_Å": 1.5, "all_electrons_eV": 31.25, "VASP_eV": {"Cd and Te at 400 eV": 25.1, "Cd_sv_GW and Te_sv_GW at 900 eV": 31.81}, "error_in_%": {"Cd and Te at 400 eV": -19.7, "Cd_sv_GW and Te_sv_GW at 900 eV": 1.8}}, {"distance_Å": 1.6, "all_electrons_eV": 20.16, "VASP_eV": {"Cd and Te at 400 eV": 17.82, "Cd_sv_GW and Te_sv_GW at 900 eV": 20.3}, "error_in_%": {"Cd and Te at 400 eV": -11.6, "Cd_sv_GW and Te_sv_GW at 900 eV": 0.7}}, {"distance_Å": 1.8, "all_electrons_eV": 7.876, "VASP_eV": {"Cd and Te at 400 eV": 7.666, "Cd_sv_GW and Te_sv_GW at 900 eV": 7.841}, "error_in_%": {"Cd and Te at 400 eV": -2.7, "Cd_sv_GW and Te_sv_GW at 900 eV": -0.4}}, {"distance_Å": 2.0, "all_electrons_eV": 2.357, "VASP_eV": {"Cd and Te at 400 eV": 2.361, "Cd_sv_GW and Te_sv_GW at 900 eV": 2.329}}, {"distance_Å": 2.2, "all_electrons_eV": -0.05, "VASP_eV": {"Cd and Te at 400 eV": -0.028, "Cd_sv_GW and Te_sv_GW at 900 eV": -0.063}}, {"distance_Å": 2.4, "all_electrons_eV": -0.985, "VASP_eV": {"Cd and Te at 400 eV": -0.963, "Cd_sv_GW and Te_sv_GW at 900 eV": -0.987}}]}, "notes_on_the_results": {"doubts": ["At 0.8, 0.9 Å a coupled-cluster amplitude is over 0.25, so one determinant describes the pair poorly, and MP2 and CCSD(T) are less sure there."]}, "run_times": ["a free atom's levels in PySCF, in r²SCAN and then Hartree–Fock, to choose its frozen core, 2 runs (1 atoms): 3 to 5 s each on 16 vCPUs (AMD EPYC).", "all-electron runs of a free atom in PySCF: a search of its configurations in r²SCAN, and then LDA, PBE0, ωB97M-V, Hartree–Fock, MP2 and CCSD(T), 2 runs (1 atoms): 17 to 67 s each on 16 vCPUs (AMD EPYC).", "all-electron runs of the pair at each distance in PySCF: a search of its configurations in r²SCAN, and then LDA, PBE0, ωB97M-V, Hartree–Fock, MP2 and CCSD(T) (2 atoms): 5,730 s on 32 vCPUs (AMD EPYC).", "a search of the pair's configurations, in all-electron Hartree–Fock in PySCF (2 atoms): 1,660 s on 16 vCPUs (AMD EPYC).", "all-electron r²SCAN single points without spin in PySCF, of the pair and its atoms (2 atoms): 132 s on 16 vCPUs (AMD EPYC)."]}